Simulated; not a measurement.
{"formula": "Hg2SiO4", "space_group": "Fddd", "property": "electric field gradients and quadrupole couplings", "method": {"name": "r²SCAN+rVV10", "program": "dft", "known_error": "These runs use's own PAW data, which differ from the ground state's."}, "notes": ["The gradients are for atoms at rest. Vzz is the tensor's principal value of largest size. A coupling is the size of eQVzz/h, for the isotope's tabulated quadrupole moment Q (Stone, IAEA, INDC(NDS)-0833, 2021).", "Spin–orbit coupling is left out, which can move the gradients at and beside Hg. In our tests it moved some heavy elements' by next to nothing, and Bi's in Bi₂Se₃ by over half.", "We haven't compared a gradient at Hg with measurement, so the known error doesn't cover it.", "The remaining notes are on the crystal's structure and ground state.", "The gap in r²SCAN+rVV10 is typically 20 to 30% too narrow, by our tests."], "values": {"sites": {"Hg": {"Vzz_1e21_V_per_m2": -51.0, "asymmetry": 0.22, "Vzz_axis": "towards a neighbouring O", "isotope": "201Hg", "quadrupole_coupling_size_MHz": 478, "highest_NQR_line_MHz": 241}, "Si": {"Vzz_1e21_V_per_m2": 0.5, "asymmetry": 0.25}, "O": {"Vzz_1e21_V_per_m2": 9.19, "asymmetry": 0.59, "isotope": "17O", "quadrupole_coupling_size_MHz": 5.69, "highest_NQR_line_MHz": 1.61}}}, "structure": {"origin_choice": 2, "cell": {"a": 6.513, "b": 10.527, "c": 11.255}, "sites": [["Hg", "16f", 0.125, 0.4463, 0.125], ["Si", "8a", 0.125, 0.125, 0.125], ["O", "32h", 0.0141, 0.2788, 0.4559]], "relaxed_in": "r²SCAN+rVV10", "starting_structure": "a calculated one from the Materials Project"}, "ground_state": {"method": "r²SCAN+rVV10", "program": "dft", "energy_above_hull_meV_per_atom": 11, "magnetic_order": "none"}, "run_times": {"this_property": ["r²SCAN+rVV10 single point with electric field gradients (14 atoms, 6×6×6 k-mesh): 13 s on 4 vCPUs (Intel Xeon)."]}}